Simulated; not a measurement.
{"formula": "Sc6InAs2Se3", "space_group": "C2/m", "property": "relaxed structure and formation energy", "method": {"name": "r²SCAN", "program": "dft", "known_error": "On compounds other than oxides and halides in our tests, it missed measured formation enthalpies by 0.06 eV per atom and volumes by 1.6% on average. Its competing phases and elements may have used any of our builds. Put on one zero, their energies agreed within 0.13 meV per atom in nine of ten, but about one magnetic run in fifty ended in another state."}, "notes": ["A learned potential took the relaxation's first steps, and DFT finished it. No distortion of lower symmetry was looked for, except any that an order of spins or orbitals brings, so the crystal may be unstable against one.", "The hull is built from a list of measured and predicted phases of these elements, in the same method. Most of those were relaxed by a learned potential and then loosely by DFT, which in a few left the potential's cell as it was.", "In our tests the cohesive energies of 22 transition metals missed by 0.4 eV per atom on average, and a compound carries its elements' errors in proportion.", "The states at the Fermi level are averaged over about 0.1 eV.", "A label such as Sc1 counts that element's sites, in the structure's order.", "Our list of phases has no other structure of this formula, so none was compared."], "structure": {"cell": {"a": 17.155, "b": 3.849, "c": 7.959, "beta": 103.79}, "sites": [["Sc", "4i", 0.1697, 0, 0.0944], ["Sc", "4i", 0.1722, 0, 0.5751], ["Sc", "4i", 0.4979, 0, 0.7372], ["In", "2a", 0, 0, 0], ["As", "4i", 0.3333, 0, 0.6657], ["Se", "2c", 0, 0, 0.5], ["Se", "4i", 0.3329, 0, 0.1696]], "relaxed_in": "r²SCAN", "before_relaxation": {"source": "a calculated one from the Alexandria database", "space_group": "C2/m", "cell": {"a": 17.153, "b": 3.865, "c": 7.97, "beta": 103.79}, "sites": [["Sc", "4i", 0.1713, 0, 0.0949], ["Sc", "4i", 0.172, 0, 0.5752], ["Sc", "4i", 0.498, 0, 0.7348], ["In", "2a", 0, 0, 0], ["As", "4i", 0.3336, 0, 0.6666], ["Se", "2c", 0, 0, 0.5], ["Se", "4i", 0.3338, 0, 0.1691]]}}, "values": {"formation_energy_eV_per_atom": -1.506, "energy_above_hull_meV_per_atom": 71, "cohesive_energy_eV_per_atom": 4.83, "band_gap_eV": 0.0, "states_at_fermi_level_per_eV_per_atom": 0.34, "unenhanced_sommerfeld_coefficient_mJ_per_K2_per_mol_of_atoms": 0.79, "density_g_per_cm3": 5.02, "volume_Å3_per_atom": 21.27, "magnetic_order": "none", "dimensions_of_bonding": 3, "is_polar": false, "nearest_neighbours_Å": {"Sc–As": 2.69, "Sc–Se": 2.7, "Sc–In": 2.83}, "neighbours": {"Sc1": "3 Se (1 at 2.72 and 2 at 2.84 Å), 2 As at 2.72 Å and 1 In at 2.83 Å", "Sc2": "3 As (1 at 2.69 and 2 at 2.70 Å) and 3 Se (2 at 2.82 and 1 at 2.87 Å) [ScAs₃Se₃ octahedron, angles 86 to 93°]", "Sc3": "3 Se (2 at 2.70 and 1 at 2.82 Å), 1 As at 2.74 Å and 2 In at 2.84 Å [ScSe₃As, with angles of 90, 91, 92 and 177°]", "In": "6 Sc (2 at 2.83 and 4 at 2.84 Å) [octahedron, angles 85 to 95°]", "As": "6 Sc at 2.69 to 2.74 Å", "Se1": "6 Sc (4 at 2.70 and 2 at 2.87 Å)", "Se2": "6 Sc (1 at 2.72, 3 at 2.82 and 2 at 2.84 Å)"}, "shortest_distances_of_other_pairs_Å": {"Sc–Sc": 3.71, "In–In": 3.85}, "lowest_mixture_of_other_formulas": [{"formula": "Sc2AsSe", "space_group": "P6_3/mmc", "share_of_atoms": 0.667, "formation_energy_eV_per_atom": -1.767, "structure_is_from": "Alexandria"}, {"formula": "ScIn", "space_group": "P4/mmm", "share_of_atoms": 0.167, "formation_energy_eV_per_atom": -0.556, "structure_is_from": "the Materials Project"}, {"formula": "ScSe", "space_group": "P6_3/mmc", "share_of_atoms": 0.167, "formation_energy_eV_per_atom": -1.836, "structure_is_by_analogy": true}], "energy_above_that_mixture_meV_per_atom": 71}, "notes_on_the_results": {"notes": ["Through its 2 As and 3 Se, Sc1 shares edges with 8 Sc, and corners with 9 Sc (Sc–As/Se–Sc 92 to 178°). Through its 3 As and 3 Se, Sc2 shares edges with 12 Sc, and corners with 6 Sc (Sc–As/Se–Sc 177 to 180°). Through its 1 As and 3 Se, Sc3 shares edges with 5 Sc, and corners with 10 Sc (Sc–Se/As–Sc 91 to 180°). That count leaves out In.", "The formation energy is relative to hcp Sc (ferromagnetic in r²SCAN, unlike the real metal; the moments lower that metal by about 40 meV per Sc atom), tetragonal In, black As (not its usual form) and trigonal Se.", "The ScSe in the mixture lies 33 meV per atom below a measured form, which is in space group Fm-3m (COD 1537916).", "No lower state came from starting with parallel spins."]}, "run_times": {"relaxation_and_ground_state": ["The learned potential PET-MAD, first guess at the structure, which DFT may not use (12 atoms): 10 s on 4 vCPUs (Intel Xeon).", "r²SCAN single point, 2 runs (12 atoms): 12 s (36 k-points, spin-polarised) and 13 s (135 k-points, light settings) on 4 vCPUs (AMD EPYC).", "r²SCAN single point, 3 runs (12 atoms): from 7 s (135 k-points, spin-polarised, light settings) to 15 s (405 k-points) on 16 vCPUs (AMD EPYC), summing to 33 s.", "r²SCAN relaxation, 2 runs (12 atoms): 18 s (160 k-points, 5 steps) and 55 s (405 k-points, 4 steps) on 16 vCPUs.", "r²SCAN single point with band energies (12 atoms, 200 k-points, bands at 282 k-points): 20 s on 16 vCPUs (Intel Xeon).", "Together these used 36 vCPU-minutes."]}}